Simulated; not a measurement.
{"formula": "Cu2In2SeS3", "space_group": "C2", "property": "point defect", "of": {"defect": "Sn on In's site"}, "method": {"name": "HSE06 supercell at one k-point, with the atoms held where r²SCAN left them after a search in PBEsol, and corrected for its size", "program": "VASP 6.6.1, with our DFT code for the band gap and the permittivities, and pydefect 0.10.1 for the correction", "known_error": "Twenty donors' levels were 0.13 eV from measured ones on average, but the eight deeper than 0.1 eV were 0.3 off and the worst 1.2."}, "notes": ["Charges from +1 to −1 were calculated, in a supercell of 48 atoms whose images lie 10.5 Å apart. There, at one mean-value k-point, away from Γ, VASP relaxed nine defect structures with PBEsol, and then, with r²SCAN, the best at each charge that the defect held. A relaxation stops, often at its first step in the second functional, once it is predicted to gain under 4 meV more in the first or 8 meV in the second, and that gain is counted. One that runs out of steps may have up to 50 meV left. The size correction (after Kumagai and Oba) uses a static permittivity of 11.1 to 11.9 by axis, from our DFT code's perturbation theory with r²SCAN. That functional gives this crystal a direct gap of only 0.29 eV, so the permittivity is a rough one, from a coarse k-mesh that avoids the points of high symmetry.", "Only the nearest neighbours are listed, so longer bonds may be left out.", "The remaining notes are on the crystal's structure and ground state.", "r²SCAN puts Cu's and Ag's filled d levels too high, so such a compound's gap is typically 0.6 to 1.1 eV too narrow, and can close."], "caution": "Some of these results are doubtful; see the notes after them.", "values": {"host_band_gap_eV": 1.09, "stable_charges": [1, 0], "further_charges_may_be_stable": true, "transition_levels": [{"charges": "+1/0", "above_valence_band_eV": null, "below_conduction_band_eV": null}]}, "structure": {"cell": {"a": 12.565, "b": 5.593, "c": 5.586, "beta": 116.28}, "sites": [["Cu", "4c", 0.1324, 0, 0.3984], ["In", "4c", 0.1263, 0.4805, 0.8717], ["Se", "2a", 0, 0.7727, 0], ["S", "2b", 0, 0.2086, 0.5], ["S", "4c", 0.25, 0.7368, 0.7243]], "relaxed_in": "r²SCAN", "starting_structure": "a calculated one from the Open Quantum Materials Database"}, "ground_state": {"method": "r²SCAN", "program": "our DFT code", "energy_above_hull_meV_per_atom": 3, "magnetic_order": "none"}, "notes_on_the_results": {"notes": ["VASP then ran HSE06 on three of the defect's structures and on the perfect cell, with the atoms held. Those are the states that were stable in r²SCAN or might become so, and the hybrid hasn't tested any other charge. The valence-band top is the perfect cell's highest level, moved by r²SCAN's step from its k-point to the true top, and the gap of 1.1 eV is HSE06's by our DFT code.", "As the Fermi level rises through the gap, the defect's charge goes from +1 to 0. (+1/0) isn't settled: at a charge of 0, not every starting structure settled in the search for a distortion that traps its electron. It isn't known whether the defect can turn negative.", "Counting from the valence-band top, the study from r²SCAN's energies, in the same gap, has (+1/0) at 1.05 eV.", "At a charge of +1, it has 3 S at 2.47 Å and 1 Se at 2.58 Å, where In had 3 S at 2.50 Å and 1 Se at 2.59 Å.", "These further numbers aren't settled. By HSE06's own states, at +1, 0 and −1, (+1/0) lies 0.02 eV inside the conduction band."]}, "run_times": {"this_property": ["Our DFT code, r²SCAN single point (8 atoms, 48 k-points): 8 s on 4 vCPUs (AMD EPYC).", "Our DFT code, HSE06 single point (8 atoms, 100 k-points): 77 s on 16 vCPUs (AMD EPYC).", "Our DFT code, r²SCAN single point with band energies (8 atoms, 135 k-points, bands at 4 k-points): 17 s on 4 vCPUs (AMD EPYC).", "Our DFT code, r²SCAN DFPT permittivity and Born charges with their ground state (8 atoms, 48 k-points): 1.9 min on 16 vCPUs (AMD EPYC).", "Our DFT code, r²SCAN DFPT Γ-point phonons with their ground state (8 atoms, 48 k-points): 12 min on 16 vCPUs (AMD EPYC).", "pydefect, finite-size charge corrections, 10 runs: 1 to 3 s each on 4 vCPUs (AMD EPYC), summing to 24 s.", "Its runs, timed or not, include those on the perfect crystal, and the semilocal search for the defect's structures."]}}